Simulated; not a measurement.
{"formula": "KP", "space_group": "P2_12_12_1", "property": "spin–orbit splittings at the band edges", "method": {"name": "r²SCAN with spin–orbit coupling", "program": "dft", "known_error": "In our tests on 11 semiconductors with no atom heavier than tellurium, r²SCAN's split-off energies were typically 5% under the measured ones (in Carrier and Wei, arXiv:cond-mat/0403409), while its gaps are usually too narrow, and its spin splittings have had only one test against measurement (Sakano et al., arXiv:1205.3005)."}, "notes": ["The bands, and so the gap, were made self-consistent with spin–orbit coupling, with no atom moved.", "The remaining notes are on the crystal's structure and ground state.", "The gap in r²SCAN+rVV10 is typically 20 to 30% too narrow, by our tests."], "caution": "The crystal's structure or ground state is in some doubt; see the notes after the results.", "structure": {"cell": {"a": 6.002, "b": 6.465, "c": 11.217}, "sites": [["K", "4a", 0.0995, 0.1185, 0.4146], ["K", "4a", 0.1697, 0.3409, 0.7782], ["P", "4a", 0.0932, 0.5796, 0.5278], ["P", "4a", 0.1705, 0.186, 0.1032]], "relaxed_in": "r²SCAN+rVV10", "starting_structure": "a measured one from the Crystallography Open Database"}, "values": {"r²SCAN_gap_without_the_coupling_eV": 1.39, "r²SCAN_gap_with_the_coupling_eV": 1.39, "valence_top_at": "Γ", "conduction_bottom_at": "Γ", "valence_spin_splitting_meV": 0, "valence_spin_splitting_coefficient_α_eV_Å": "under 0.05", "conduction_spin_splitting_meV": 0, "conduction_spin_splitting_coefficient_α_eV_Å": "under 0.05"}, "ground_state": {"method": "r²SCAN+rVV10", "program": "dft", "energy_above_hull_meV_per_atom": 0, "magnetic_order": "none"}, "notes_on_the_results": {"notes": ["Without the coupling, neither edge is a threefold level that lies clear of the other bands, so no split-off energy is given.", "Spins at the valence edge: the band's two branches lie within 1 meV of each other. Near Γ they have no splitting that is linear in k, or one with a coefficient under 0.05 eV Å. The fit gives about 0.029, which is too small to be resolved here.", "Spins at the conduction edge: the band's two branches lie within 1 meV of each other. Near Γ they have no splitting that is linear in k, or one with a coefficient under 0.05 eV Å. The fit gives about 0.012, which is too small to be resolved here.", "The remaining notes are on the crystal's structure and ground state.", "Only estimates put some other structures of this formula higher, so one may still be lower. They rest partly on stored DFT results in the DFT code's r²SCAN, shifted by a fit to the scale of the DFT code's r²SCAN+rVV10, and partly on a structure that a learned potential relaxed, and DFT didn't."]}, "run_times": {"this_property": ["r²SCAN single point, 2 runs (16 atoms): 13 s (24 k-points) and 21 s (90 k-points) on 4 vCPUs (AMD EPYC).", "r²SCAN single point with band energies (16 atoms, 24 k-points, bands at 57 k-points): 14 s on 16 vCPUs (AMD EPYC).", "r²SCAN single point with band energies (16 atoms, 24 k-points, bands at 4 k-points): 14 s on 4 vCPUs (AMD EPYC).", "r²SCAN+SOC single point with band energies (16 atoms, 24 k-points, with a search for the band edges over many further k-points): 83 s on 16 vCPUs (AMD EPYC).", "Together these used 29 vCPU-minutes."]}}